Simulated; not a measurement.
{"formula": "La2MnO6", "space_group": "C2/c", "property": "effective masses", "method": {"name": "r²SCAN+U without spin–orbit coupling or phonons, as the bare bands' conductivity masses, averaged over each edge's carriers at 300 K", "program": "The DFT code and BoltzTraP2 26.3.1"}, "notes": ["A carrier's mass is the harmonic mean over directions.", "The distance to the next band is the least at one k-point, among the states within 0.1 eV of the edge.", "The masses are averaged over magnetic domains.", "The moments are held in their order, which a real crystal may have lost at 300 K. Another order, even of nearly the same energy, can halve or double a heavy mass.", "These masses can depend strongly on the U, and with the same U two codes differed by a quarter in one of our tests. Real carriers in such a crystal may hop as small polarons, which are left out.", "The remaining notes are on the crystal's structure and ground state.", "In our tests on oxides, the gap in r²SCAN with a U missed measured ones by 0.5 eV on average, and was about as often too wide as too narrow.", "r²SCAN+U can choose the wrong magnetic order, or give one to a crystal that really has none."], "caution": "Some of these results are doubtful; see the notes after them.", "structure": {"cell": {"a": 14.524, "b": 4.365, "c": 8.439, "beta": 107.08}, "sites": [["La", "8f", 0.1689, 0.0073, 0.0844], ["Mn", "4e", 0, 0.4609, 0.25], ["O", "8f", 0.0012, 0.2366, 0.4067], ["O", "8f", 0.096, 0.3225, 0.7965], ["O", "8f", 0.2439, 0.4818, 0.622]], "relaxed_in": "r²SCAN+U (U = 1.7 eV on Mn)", "starting_structure": "a guess, made by putting other elements into another crystal's structure, and relaxing or resizing it with learned potentials"}, "values": {"electron_mass_mₑ": 9.4, "electron_masses_by_direction_mₑ": {"along b": 5.6, "at 4° from c": 9.2, "at 4° from the normal to the bc plane": 31}, "electron_density_of_states_mass_mₑ": 9.3, "effective_density_of_conduction_states_at_300_K_per_cm3": 7.1e+20, "distance_to_the_next_conduction_band_of_its_spin_eV": 0.0, "hole_mass_mₑ": 3.2, "hole_masses_by_direction_mₑ": {"at 8° from the normal to the ab plane": 2.2, "at 8° from a": 2.5, "along b": 13}, "hole_density_of_states_mass_mₑ": 3.7, "effective_density_of_valence_states_at_300_K_per_cm3": 1.8e+20, "distance_to_the_next_valence_band_of_its_spin_eV": 0.09}, "ground_state": {"method": "r²SCAN+U", "program": "dft", "energy_above_hull_meV_per_atom": 87, "magnetic_order": "antiferromagnetic", "kind_of_order_is_decided_in_this_method": false}, "notes_on_the_results": {"notes": ["HSE06 puts a band edge in another valley, so the masses may differ from these.", "The gap of these bands, 0.55 eV, is well under HSE06's, 1.88, but HSE06 can overstate the gaps of such compounds, so either may be the nearer.", "The real crystal may be a metal, without these band edges.", "The magnetic cell is twice as large as the crystal's primitive cell. That folds the bands, so the next band can be the same one, brought from another wavevector.", "The remaining notes are on the crystal's structure and ground state.", "The magnetic order is undecided, since the lowest states are too close to rank with confidence.", "The gap depends on the order: in r²SCAN+U and on the same k-points, another state, with a net moment of 1.0 μB per formula unit, has a gap that is 0.41 eV narrower."], "on_the_method": {"known_error": "We have no test on magnets or on bands as narrow as its electrons' and holes', whose masses depend strongly on the functional and the U, and whose real carriers often hop as small polarons."}}, "run_times": {"this_property": ["r²SCAN+U single point with band energies, 4 runs (36 atoms, 72 k-points, spin-polarised): from 56 s (bands at 61 k-points) to 2.8 min (bands at 320 k-points) on 16 vCPUs (AMD EPYC), summing to 8.9 min.", "BoltzTraP2, band interpolation and Boltzmann transport (36 atoms, 12 bands, 322 irreducible k-points): 4 s on 4 vCPUs (AMD EPYC).", "Together these used 2.4 vCPU-hours."]}}